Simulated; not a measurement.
{"formula": "AgAlGeTe4", "space_group": "I-4", "property": "large polarons", "method": {"name": "r²SCAN+rVV10, by Fröhlich's model and Feynman's solution of it, from the band masses, the Born charges and the vibrations at Γ, with the response to a field in r²SCAN", "program": "dft", "known_error": "In our tests on six simple semiconductors and halides, the electrons' coupling lay within 20% of the value that follows from measurements in five (listed by Devreese, arXiv:cond-mat/0004497) and was half of it in CuCl (whose measured phonon we took from memory), and holes, edges of d or f bands and compounds of Pb, Bi or Po weren't tested."}, "notes": ["Spin–orbit coupling is left out. Where an edge is made of the levels of Te, other than s levels, it can change that carrier's mass severalfold, and the other values change with the mass.", "Masses are in electron masses, at the polar phonons' energy from each band edge, and α is the Fröhlich coupling. The model leaves out short-range forces, which can trap a carrier whatever its α.", "Here k is in the reciprocal vectors of the cell that is given.", "The remaining notes are on the crystal's structure and ground state.", "r²SCAN+rVV10 puts Cu's and Ag's filled d levels too high, so such a compound's gap is typically 0.6 to 1.1 eV too narrow, and can close.", "With spin–orbit coupling a gap in r²SCAN+rVV10 is usually too narrow, so it needn't be nearer the real one than the gap without."], "caution": "Some of these results are doubtful; see the notes after them.", "structure": {"cell": {"a": 6.124, "c": 11.541}, "sites": [["Ag", "2a", 0, 0, 0], ["Al", "2c", 0, 0.5, 0.25], ["Ge", "2b", 0, 0, 0.5], ["Te", "8g", 0.2221, 0.2534, 0.6381]], "relaxed_in": "r²SCAN+rVV10", "starting_structure": "a calculated one, made by putting other elements into a structure from the Materials Project or the Crystallography Open Database and relaxing it with the learned potential PET-OMat"}, "values": {"electron_frohlich_coupling": 0.259, "electron_polaron_binding_meV": 5.9, "electron_polaron_mass_m_e": 0.4, "hole_frohlich_coupling": 0.272, "hole_polaron_binding_meV": 6.1, "hole_polaron_mass_m_e": 0.44, "mean_longitudinal_polar_phonon_meV": 23}, "ground_state": {"method": "r²SCAN+rVV10", "program": "dft", "energy_above_hull_meV_per_atom": 0, "magnetic_order": "none"}, "notes_on_the_results": {"notes": ["ε∞ is 10.20 and ε₀ is 12.2, and 1/ε∞ − 1/ε₀, as a mean over directions, is 0.0163. The longitudinal polar modes that screen most lie between 8 and 40 meV. One mean stands for them only roughly.", "Electrons, at the zone-boundary point k = (0, 0, 1): the conductivity mass is 0.38, and α uses ⟨√m⟩² = 0.38. Summed over the polar modes, α is 0.26, and with a mean phonon of 23 meV the length √(ħ/2mω) is 21.0 Å. The polaron is bound by 5.9 meV, and its mass is 0.40.", "Holes, at Γ: the conductivity mass is 0.42, and α uses ⟨√m⟩² = 0.42, over 2 bands. Summed over the polar modes, α is 0.27, and with a mean phonon of 23 meV the length √(ħ/2mω) is 20.1 Å. The polaron is bound by 6.1 meV, and its mass is 0.44. By direction and band, the masses run from about 0.11 to 2.3 or more, so one mass stands for them only roughly.", "With so narrow a calculated gap, ε∞ and a light band's mass can be far off, and the polarons' values with them."]}, "run_times": {"this_property": ["r²SCAN+rVV10 finite-difference Γ-point phonons with their ground state (7 atoms, 5×5×5 k-mesh): 43 s on 16 vCPUs (AMD EPYC).", "r²SCAN DFPT permittivity and Born charges with their ground state (7 atoms, 5×5×5 k-mesh, further k-points of its own for the field's response): 94 s on 4 vCPUs (AMD EPYC 9R45).", "r²SCAN+rVV10 single point with band energies, 2 runs (7 atoms, 5×5×5 k-mesh, bands at 49 k-points): 16 s each on 4 vCPUs (Intel Xeon).", "Together these used 20 vCPU-minutes."]}}